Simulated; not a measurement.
{"material": "amorphous SiO₂/largely crystalline HfO₂ with an oxide layer of 75% Ba and 25% Tb", "family": "dipole layers between amorphous silica and largely crystalline hafnia", "design": {"dopant": "Tb", "codopant": "Ba", "share": 75}, "added_cations_1e14_per_cm2": {"Ba": 5.44, "Tb": 1.81}, "method": "Learned potentials made this structure. NEP89 quenched the two films, and PET-MAD relaxed them, and then, with every mass set to 25 u, melted the middle of the stack at 5000 K, held it at 3200 K for 4.5 ps, cooled it to 1400 K in 9 ps and then to 100 K, and relaxed it. r²SCAN in our DFT code at 500 eV (PAW, Γ point, dipole correction) then relaxed it for up to 12 steps, towards 0.12 eV/Å. Atoms tagged 0 stayed where the potentials put them, and those tagged 2 moved as one body. The undoped stacks' and crystalline oxides' values were calculated beforehand in our DFT code, with the same PAW files. A threshold shift is the vacuum step of a blank, which is the same stack with a layer of HfO₂, less this stack's. The learned potential is poor for open 4f shells, so it melted Y in place of Tb, and only the DFT relaxation tells the two apart. There Tb is trivalent, with its 4f electrons held in the core, so their levels are left out of the gap.", "check_against_measurements": "This method missed its check: for six elements, differences between mean shifts were 0.32 V off, where 0.25 was allowed and predicting no change gives 0.44. That supports a large change's direction, and not its size. The other quantities are unchecked. No measured shift was compared for Ba. No measured shift was compared for Tb.", "limits": "There is no silicon channel, gate metal or fixed charge, and the layer was put at the interface by hand. The potentials have no explicit long-range electrostatics. PET-MAD's energies favour large dipoles more than r²SCAN's do, so it probably exaggerates differences between layers. The slab's free faces can set its gap. The melt's height is fixed by an assumed volume for each oxide, which the added thickness mostly repeats.", "note": "This is one small glass. Its step scatters from glass to glass by 0.6 to 1.2 V, depending on the layer, so only the mean of many is a prediction. A state's shares are as our DFT code divides it among the atoms, and another division would give other shares.", "caution": "Some of these results are doubtful; see the notes after them.", "zero_of_the_shifts": "The blank only adds HfO₂ to HfO₂, which should shift nothing, yet its vacuum step lies 0.26 ± 0.05 V from that of the stack with no layer, for an unknown cause. So the zero of these shifts is unsure by about that much, and those from the blank were mostly more negative than the measured ones.", "threshold_shift_of_all_cells_V": {"mean": -1.059, "standard_error": 0.084, "cells": 127, "mean_from_the_stack_with_no_layer": -0.798}, "r2SCAN": {"vacuum_step_hafnia_less_silica_eV": -0.917, "slab_gap_eV": 4.055, "highest_filled_state_shares": {"O": 0.96, "Si": 0.03, "Hf": 0.0, "Ba": 0.01, "Tb": 0.01}, "lowest_empty_state_shares": {"O": 0.44, "Si": 0.0, "Hf": 0.52, "Ba": 0.03, "Tb": 0.0}, "threshold_shift_V": -0.86, "largest_force_left_eV_per_angstrom": 0.261, "dopants": {"Ba": {"effective_coordination_number": 5.93, "oxygen_bond_angstrom": 2.708, "share_of_its_oxygens_on_Si": 0.68, "share_of_its_oxygens_on_Hf": 0.5}, "Tb": {"effective_coordination_number": 5.43, "oxygen_bond_angstrom": 2.302, "share_of_its_oxygens_on_Si": 0.75, "share_of_its_oxygens_on_Hf": 0.42}}, "Si_O_Si_bridges": 39, "oxygens_on_one_Si": 19, "O_O_bonds": 0}, "structure_from_the_learned_potentials": {"cell_angstrom": [10.5, 10.5, 30.0], "elements": "O O Si O Si Si Si O O O O Si O O O O O O O Si O Si O Si O Si Si O O Si O Si O O O O O Si O O Si O Si Si O O Si O O O O Si Si O O O Si O Si O O O O O O O O Si O Si Si O O O O O Hf O O Hf Hf Hf O O Hf O O O O O Hf O O Hf Hf Hf Hf O O O O O Hf O Hf O O O Hf O O O O O O O Hf Hf Hf Hf Hf O Hf Hf O O O O O O Hf O O Hf O O O Hf O O Hf O O O O Ba O O O O O Ba Ba O O Ba Ba Tb Tb O Ba", "tags": "10101110010010010110101010010010010000111011101000000100111001110110001011212111111121122221121212111121122121122222111111212111111121111221111111111111111111111", "positions_angstrom": [[3.759, 1.366, 10.11], [4.858, 1.587, 7.736], [4.888, 6.719, 9.661], [4.294, 5.002, 6.814], [0.528, 2.958, 11.75], [3.344, 1.479, 11.728], [6.882, 0.429, 16.818], [9.667, 4.363, 6.219], [8.791, 8.791, 8.362], [3.077, 0.111, 12.513], [9.619, 6.216, 7.882], [8.195, 3.984, 6.84], [4.058, 5.675, 10.521], [8.882, 0.385, 5.267], [7.023, 5.058, 6.483], [10.473, 3.406, 10.229], [2.601, 3.229, 6.003], [4.622, 2.105, 12.534], [10.117, 1.726, 12.305], [2.325, 1.642, 6.104], [1.663, 6.008, 14.72], [7.65, 1.052, 6.113], [7.806, 0.788, 12.675], [9.894, 7.629, 8.618], [4.799, 7.557, 18.004], [5.708, 5.776, 7.071], [1.197, 8.036, 6.343], [8.07, 7.796, 11.895], [0.794, 8.129, 7.94], [0.125, 5.529, 6.788], [5.887, 9.352, 12.545], [8.999, 10.402, 8.368], [2.305, 1.253, 7.707], [3.188, 4.547, 20.068], [0.942, 1.291, 5.361], [7.701, 0.554, 7.665], [5.988, 5.991, 8.659], [3.509, 1.893, 8.613], [5.779, 7.614, 10.656], [10.117, 7.593, 10.212], [9.471, 9.509, 16.783], [0.524, 9.231, 5.49], [6.462, 7.97, 12.085], [5.493, 7.024, 14.812], [3.052, 3.569, 15.215], [8.339, 3.732, 8.436], [2.941, 5.212, 15.256], [3.242, 3.494, 8.623], [4.696, 9.592, 7.179], [5.389, 7.23, 6.41], [7.774, 2.646, 6.06], [4.857, 0.524, 6.478], [4.173, 8.086, 7.087], [8.135, 2.273, 10.681], [3.883, 7.493, 8.581], [3.593, 0.827, 5.494], [8.82, 3.619, 10.045], [7.74, 7.934, 18.331], [9.611, 8.254, 11.68], [1.544, 5.079, 7.448], [6.196, 0.616, 5.58], [2.077, 2.501, 11.606], [10.194, 10.331, 15.579], [8.246, 4.821, 10.917], [0.556, 6.672, 5.722], [9.222, 0.311, 9.888], [0.474, 4.255, 12.651], [10.387, 0.167, 5.847], [2.803, 8.039, 6.226], [2.924, 4.26, 7.218], [8.89, 0.856, 11.444], [10.269, 0.291, 7.458], [5.002, 2.828, 21.461], [2.348, 8.202, 16.209], [6.052, 4.594, 22.909], [2.293, 2.666, 18.114], [1.777, 6.34, 23.886], [4.916, 6.35, 21.486], [8.549, 1.198, 21.895], [1.047, 6.586, 20.507], [6.682, 6.34, 18.071], [2.172, 2.072, 16.264], [0.442, 1.068, 20.211], [8.409, 8.052, 21.865], [9.462, 1.091, 23.664], [7.681, 1.494, 17.798], [0.396, 8.57, 20.409], [6.05, 1.093, 22.916], [8.248, 2.841, 24.01], [3.107, 8.092, 23.847], [6.94, 6.346, 22.291], [7.892, 9.744, 16.35], [6.562, 1.146, 15.352], [1.777, 9.837, 23.889], [4.022, 8.101, 21.984], [6.941, 2.842, 22.291], [1.557, 2.862, 20.024], [8.246, 6.336, 24.006], [9.838, 2.967, 18.859], [1.54, 6.442, 18.604], [5.178, 4.876, 18.131], [2.557, 9.843, 22.022], [9.464, 4.592, 23.651], [10.282, 5.166, 16.404], [3.615, 6.042, 18.687], [3.103, 1.09, 23.837], [0.026, 2.834, 22.947], [8.337, 3.316, 15.187], [6.94, 9.844, 22.294], [8.449, 4.609, 21.938], [2.429, 6.257, 22.051], [8.246, 9.838, 24.016], [0.025, 6.339, 22.95], [0.024, 9.837, 22.959], [6.05, 8.093, 22.918], [0.737, 4.587, 24.723], [4.011, 4.59, 22.012], [4.037, 1.068, 22.063], [9.412, 3.552, 16.877], [8.834, 4.624, 19.916], [3.882, 9.221, 16.972], [7.999, 4.724, 17.942], [9.462, 8.092, 23.659], [1.04, 6.73, 16.66], [3.105, 4.593, 23.835], [7.695, 10.048, 20.319], [4.342, 5.808, 14.641], [3.09, 1.214, 20.261], [6.199, 6.877, 13.318], [5.481, 0.012, 17.482], [8.895, 8.436, 19.794], [5.008, 9.842, 21.436], [0.737, 1.092, 24.733], [8.855, 1.225, 19.718], [2.572, 9.985, 18.237], [6.522, 6.386, 15.91], [9.61, 6.498, 19.833], [1.776, 2.839, 23.884], [0.736, 8.086, 24.731], [7.554, 2.815, 20.272], [1.858, 9.977, 20.03], [7.122, 5.941, 20.182], [0.464, 4.523, 20.54], [2.476, 2.901, 22.007], [2.948, 7.879, 20.208], [1.581, 5.838, 10.97], [9.762, 9.822, 11.986], [0.098, 7.439, 12.651], [4.928, 8.513, 15.126], [3.304, 0.488, 15.646], [9.596, 10.002, 18.378], [1.469, 9.222, 13.974], [5.136, 2.382, 18.951], [2.906, 5.527, 16.855], [0.278, 2.326, 15.913], [5.884, 3.764, 15.654], [9.134, 5.575, 13.718], [8.86, 1.274, 14.47], [5.05, 0.22, 13.826], [9.996, 7.987, 16.662], [5.848, 3.756, 10.956]]}, "structure_after_r2SCAN": {"cell_angstrom": [10.5, 10.5, 30.0], "elements": "O O Si O Si Si Si O O O O Si O O O O O O O Si O Si O Si O Si Si O O Si O Si O O O O O Si O O Si O Si Si O O Si O O O O Si Si O O O Si O Si O O O O O O O O Si O Si Si O O O O O Hf O O Hf Hf Hf O O Hf O O O O O Hf O O Hf Hf Hf Hf O O O O O Hf O Hf O O O Hf O O O O O O O Hf Hf Hf Hf Hf O Hf Hf O O O O O O Hf O O Hf O O O Hf O O Hf O O O O Ba O O O O O Ba Ba O O Ba Ba Tb Tb O Ba", "tags": "10101110010010010110101010010010010000111011101000000100111001110110001011212111111121122221121212111121122121122222111111212111111121111221111111111111111111111", "positions_angstrom": [[3.762, 1.435, 10.118], [4.858, 1.587, 7.736], [4.898, 6.759, 9.646], [4.294, 5.002, 6.814], [0.506, 3.091, 11.652], [3.31, 1.71, 11.696], [6.766, 0.614, 16.554], [9.667, 4.363, 6.219], [8.791, 8.791, 8.362], [2.982, 0.334, 12.43], [9.619, 6.216, 7.882], [8.195, 3.984, 6.84], [4.165, 5.718, 10.586], [8.882, 0.385, 5.267], [7.023, 5.058, 6.483], [10.476, 3.528, 10.144], [2.601, 3.229, 6.003], [4.6, 2.309, 12.476], [10.268, 1.739, 12.182], [2.325, 1.642, 6.104], [1.502, 6.024, 14.41], [7.65, 1.052, 6.113], [7.899, 0.88, 12.643], [9.894, 7.629, 8.618], [4.521, 7.772, 17.743], [5.708, 5.776, 7.071], [1.197, 8.036, 6.343], [7.984, 7.94, 11.767], [0.794, 8.129, 7.94], [0.125, 5.529, 6.788], [5.875, 9.573, 12.376], [8.999, 10.402, 8.368], [2.305, 1.253, 7.707], [2.761, 4.762, 19.738], [0.942, 1.291, 5.361], [7.701, 0.554, 7.665], [5.988, 5.991, 8.659], [3.509, 1.893, 8.613], [5.736, 7.846, 10.47], [10.132, 7.592, 10.222], [9.601, 9.944, 16.642], [0.524, 9.231, 5.49], [6.376, 8.166, 11.916], [5.218, 7.128, 14.521], [2.798, 3.578, 15.06], [8.339, 3.732, 8.436], [2.724, 5.211, 15.037], [3.242, 3.494, 8.623], [4.696, 9.592, 7.179], [5.389, 7.23, 6.41], [7.774, 2.646, 6.06], [4.857, 0.524, 6.478], [4.173, 8.086, 7.087], [8.216, 2.36, 10.698], [3.883, 7.493, 8.581], [3.593, 0.827, 5.494], [8.838, 3.712, 10.022], [7.518, 8.249, 17.873], [9.551, 8.316, 11.615], [1.544, 5.079, 7.448], [6.196, 0.616, 5.58], [2.103, 2.793, 11.545], [10.574, 10.946, 15.769], [8.148, 4.902, 10.826], [0.556, 6.672, 5.722], [9.2, 0.377, 9.851], [0.262, 4.313, 12.61], [10.387, 0.167, 5.847], [2.803, 8.039, 6.226], [2.924, 4.26, 7.218], [8.964, 0.93, 11.407], [10.269, 0.291, 7.458], [4.601, 3.087, 21.099], [2.207, 8.352, 15.81], [5.634, 4.864, 22.568], [1.841, 2.799, 17.788], [1.36, 6.61, 23.545], [4.511, 6.599, 21.091], [8.105, 1.469, 21.573], [0.704, 6.846, 20.136], [6.374, 6.665, 17.766], [1.695, 2.041, 16.026], [0.068, 1.372, 19.983], [7.996, 8.318, 21.538], [9.045, 1.362, 23.322], [7.353, 1.68, 17.641], [0.028, 8.802, 20.146], [5.633, 1.364, 22.575], [7.831, 3.111, 23.669], [2.689, 8.362, 23.506], [6.522, 6.616, 21.95], [8.119, 10.316, 15.971], [6.405, 1.376, 15.142], [1.36, 10.108, 23.548], [3.61, 8.36, 21.642], [6.523, 3.113, 21.95], [1.154, 3.14, 19.707], [7.829, 6.606, 23.665], [9.515, 3.269, 18.544], [1.224, 6.662, 18.23], [4.903, 5.112, 17.946], [2.15, 10.102, 21.671], [9.046, 4.862, 23.31], [9.815, 5.69, 15.988], [3.327, 6.264, 18.426], [2.685, 1.36, 23.496], [-0.392, 3.104, 22.606], [8.007, 3.614, 15.002], [6.523, 10.114, 21.953], [8.016, 4.898, 21.607], [2.052, 6.536, 21.72], [7.828, 10.108, 23.675], [-0.393, 6.609, 22.609], [-0.393, 10.108, 22.618], [5.632, 8.364, 22.576], [0.32, 4.857, 24.382], [3.601, 4.847, 21.682], [3.622, 1.33, 21.73], [9.153, 4.021, 16.572], [8.488, 4.908, 19.615], [3.621, 9.421, 16.682], [7.683, 5.029, 17.669], [9.045, 8.362, 23.318], [0.851, 6.948, 16.271], [2.687, 4.864, 23.494], [7.335, 10.301, 19.988], [4.099, 5.862, 14.352], [2.699, 1.462, 19.915], [5.982, 7.021, 13.06], [5.412, -0.044, 17.088], [8.528, 8.665, 19.483], [4.605, 10.108, 21.078], [0.319, 1.362, 24.392], [8.489, 1.518, 19.466], [2.251, 10.202, 17.907], [6.229, 6.533, 15.642], [9.285, 6.759, 19.452], [1.359, 3.109, 23.543], [0.318, 8.356, 24.39], [7.174, 3.115, 19.954], [1.432, 10.254, 19.686], [6.808, 6.368, 19.858], [0.069, 4.798, 20.26], [2.086, 3.151, 21.682], [2.575, 8.126, 19.853], [1.828, 6.056, 11.691], [9.775, 9.878, 11.886], [-0.076, 7.558, 12.726], [4.678, 8.628, 14.811], [3.143, 0.624, 15.425], [9.46, 10.284, 18.234], [1.244, 9.602, 13.754], [4.72, 2.549, 18.606], [2.662, 5.672, 16.59], [-0.02, 2.892, 15.514], [5.59, 3.897, 15.48], [8.724, 5.675, 13.37], [8.746, 1.602, 14.428], [4.918, 0.339, 13.732], [10.008, 8.442, 16.298], [5.813, 3.646, 10.562]]}, "notes_on_the_results": {"known_limit": "Where our DFT code holds a lanthanide's 4f shell in the core, it uses pslibrary's PAW files with an added f projector. That projector was set by agreement with VASP, so a repeat in VASP isn't wholly independent. "}, "run_times": ["melt and quench of 2 cells with the learned potential PET-MAD, 64 runs (161 atoms): 2,252 to 5,806 s each on 4 vCPUs (AMD EPYC, Intel Xeon).", "r²SCAN relaxation in our DFT code, 127 runs (161 atoms): 147 to 1,047 s each on 16 vCPUs (AMD EPYC, Intel Xeon).", "HSE06 single point in our DFT code, 4 runs (161 atoms): 501 to 868 s each on 16 vCPUs (AMD EPYC, Intel Xeon)."]}